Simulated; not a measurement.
{"what": "The passage of one Y atom through monolayer 1H-MoS₂ with O in place of both S atoms of one column.", "series": ["Metals through monolayer 1H-MoS₂ with O in place of both S atoms of one column (the metal changes)", "Y through openings in monolayer 1H-MoS₂ (the opening changes)"], "method": "Plane-wave PAW DFT in our DFT code, with a smooth cutoff about 540 eV, Gaussian smearing of 0.01 eV, a dipole correction and a search for lower electronic states at each minimum and top. Structures, and every value that names no other method, are from r²SCAN+rVV10 on Γ alone, at its own lattice constant. The values of HSE06+rVV10, rev-vdW-DF2, RPBE are single points at those structures, and not their own minima or saddles. HSE06's rVV10 has our DFT code's own fitted damping. RPBE has no dispersion. Each value under energies includes the change that r²SCAN+rVV10 gave on a Γ-centred 3×3 k-mesh. The periodic cell is neutral, with one guest, and the sheet free-standing, with no substrate, metal film or field. Energies are static, with no zero-point or thermal terms, and with collinear spin and no spin–orbit coupling.", "search": "The learned potential PET-MAD-S 1.6 proposed the structures: it dropped the atom on up to ten spots of each face (or of one, where they're alike) and put it at 16 random places in the sheet, all within 2.4 Å of the defect's middle, and relaxed 8 ways through, of which 2 had their minima relaxed in DFT. The minima and tops given here were then relaxed in r²SCAN+rVV10, with every atom free and the cell fixed, the tops by a climbing elastic band. The atom was also dropped into the widest channel in r²SCAN+rVV10 itself. The path is the lowest over all those hops, which may be joined through copies by symmetry. Hops that looked far lower than the highest weren't climbed. No path was tried on which the atom stays behind in place of one of the sheet's, so a lower route may exist. The landings and the path were chosen on the coarser k-mesh. In choosing the deepest minimum, one more within 0.15 eV of the lowest was also compared on the finer one.", "lab_check": "The barriers are unchecked, as we found no measured one for a metal's passage through a known opening. Against related measurements, mostly on supported sheets or bulk crystals, r²SCAN+rVV10 missed two of our marks. Taking a top under the free atom's energy plus 0.3 eV as passable, it gave 4 of 5 reported outcomes (3 of them inferred with DFT's help), but not the only one that was blocked, Au at bilayer silica. For K on graphene it gave a binding 46% (0.46 eV) stronger, and a height just over 7% lower, than those on graphite, against marks of 25% and 7%. It met our marks on 6 bond lengths in graphene's holes (1.2% off on average; 4 are EXAFS fits of N-doped carbon powders) and on adatoms' sites and magnetism (5 of 6 right, but not Co's site).", "known_errors": "The search can miss a lower path or minimum. A second one, with other random starts and twice the effort, moved 5 of 58 random cases' barriers by over 0.1 eV: one down by 0.4 eV (53%), and four up by 8 to 14%. Another learned potential led DFT to a barrier over 0.1 eV lower in 2 of 27 (by 4 to 5%), and to such a deeper minimum in 1 of 28 (by 7% of its binding). Cells about twice as large moved 10 barriers by 0.05 eV on average (1.5% of their mean, but 45% of the smallest), and their binding energies by up to 7%, though the cases that depend most on the k-mesh weren't among them. In 4 cases VASP, on the same structures, differed by up to 0.02 eV in the barrier (at most 8%) and up to 0.13 eV in the binding energy (29% of that one).", "definitions": "A minimum counts if the guest has pulled none of the sheet's atoms from its place and lies within 3.2 Å of the defect's axis, or else only where no other was found. A landing is the lowest such one that an atom dropped from that side relaxed into, which can lie within the sheet, or at which the proposed paths stopped at over 2.1 Å from the middle on that side, if the way from there has the same top. A barrier is the path's top over that landing, so it leaves out the energy to get away again afterwards. The binding energy is the free atom's and the empty sheet's, less that of the deepest minimum that counts, which needn't lie on the path. A height is over the sheet's middle plane, as that lies about the atom. The solid metal is hcp Y.", "empty_sheet": {"cell": "Mo27S52O2", "unstrained_lattice_constant_A": 3.172, "faces_are_alike": true, "widest_straight_channel_radius_to_the_nuclei_A": 1.77, "cell_moment_muB": {"r²SCAN+rVV10": 0.0, "HSE06+rVV10": 0.0, "rev-vdW-DF2": 0.0, "RPBE": 0.0}, "highest_filled_and_lowest_empty_level_from_the_upper_vacuum_eV": {"r²SCAN+rVV10": [-6.11, -4.48], "HSE06+rVV10": [-6.43, -4.36]}, "about": "This is the lowest form that was found from starts near the plain cut. One whose atoms have hopped to other sites could be lower.", "largest_move_as_the_opening_relaxed_A": 0.16}, "free_atom_moment_muB": {"r²SCAN+rVV10": 1.0, "HSE06+rVV10": 1.0, "rev-vdW-DF2": 1.0, "RPBE": 1.0}, "energies": {"barrier_from_above_eV": {"r²SCAN+rVV10": 4.16, "HSE06+rVV10": 3.53, "rev-vdW-DF2": 4.17, "RPBE": 4.42}, "binding_energy_eV": {"r²SCAN+rVV10": 3.96, "HSE06+rVV10": 4.19, "rev-vdW-DF2": 3.77, "RPBE": 2.97}, "top_over_the_free_atom_eV": {"r²SCAN+rVV10": 0.26, "HSE06+rVV10": -0.62, "rev-vdW-DF2": 0.51, "RPBE": 1.61}, "top_over_the_deepest_minimum_eV": {"r²SCAN+rVV10": 4.23, "HSE06+rVV10": 3.57, "rev-vdW-DF2": 4.29, "RPBE": 4.58}, "deepest_minimum_over_the_solid_metal_eV": {"r²SCAN+rVV10": 0.37}, "top_over_the_solid_metal_eV": {"r²SCAN+rVV10": 4.6}, "deepest_minimum_over_an_adatom_on_the_perfect_sheet_eV": {"r²SCAN+rVV10": -1.32, "HSE06+rVV10": -1.6, "rev-vdW-DF2": -1.24, "RPBE": -1.17}, "top_over_an_adatom_on_the_perfect_sheet_eV": {"r²SCAN+rVV10": 2.9, "HSE06+rVV10": 1.97, "rev-vdW-DF2": 3.05, "RPBE": 3.41}}, "agreement": {"barrier_from_above": "The 4 functionals span 0.89 eV (21% of r²SCAN+rVV10's value), and agree on the sign.", "binding_energy": "The 4 functionals span 1.22 eV (31% of r²SCAN+rVV10's value), and agree on the sign.", "top_over_the_free_atom": "The 4 functionals span 2.23 eV (858% of r²SCAN+rVV10's value), and differ in sign."}, "rates": {"about": "log₁₀ of the passages a second of an atom at the upper landing, by Arrhenius's law with an assumed, and not calculated, attempt frequency of 10¹³ per second. It leaves out getting away on the far side, and the atom's leaving by easier ways.", "at_100_C": {"r²SCAN+rVV10": -43.2, "HSE06+rVV10": -34.7, "rev-vdW-DF2": -43.3, "RPBE": -46.7, "spread_in_decades": 12.0}, "at_400_C": {"r²SCAN+rVV10": -18.1, "HSE06+rVV10": -13.4, "rev-vdW-DF2": -18.2, "RPBE": -20.1, "spread_in_decades": 6.7}}, "landing_from_above": {"height_A": 2.58, "nearest_neighbours_A": {"O": [1.96], "S": [2.59, 2.85, 2.91], "Mo": [2.95, 3.3]}, "guest_hirshfeld_moment_muB": 0.02, "guest_bader_charge_e": 1.86, "sheet_bonds_opened": ["Mo–O from 2.06 to 3.02 Å"], "largest_move_of_a_sheet_atom_A": 0.72, "cell_moment_muB": {"r²SCAN+rVV10": 1.0, "HSE06+rVV10": 1.0, "rev-vdW-DF2": 1.0, "RPBE": 1.0}, "highest_filled_and_lowest_empty_level_from_the_upper_vacuum_eV": {"r²SCAN+rVV10": [-3.84, -3.67], "HSE06+rVV10": [-4.0, -3.52]}}, "deepest_minimum": {"height_A": 2.63, "nearest_neighbours_A": {"O": [1.97], "S": [2.59, 2.73, 2.95], "Mo": [3.03, 3.24]}, "guest_hirshfeld_moment_muB": 0.13, "guest_bader_charge_e": 1.85, "sheet_bonds_opened": ["Mo–O from 2.06 to 2.98 Å"], "largest_move_of_a_sheet_atom_A": 0.72, "cell_moment_muB": {"r²SCAN+rVV10": 1.0, "HSE06+rVV10": 1.0, "rev-vdW-DF2": 1.0, "RPBE": 1.0}, "highest_filled_and_lowest_empty_level_from_the_upper_vacuum_eV": {"r²SCAN+rVV10": [-3.95, -3.72], "HSE06+rVV10": [-4.26, -3.58]}}, "top_of_the_path": {"height_A": 0.0, "nearest_neighbours_A": {"O": [2.1, 2.1], "Mo": [2.49, 2.79, 2.79, 3.3, 3.3], "S": [2.91, 2.91, 2.91, 2.91]}, "guest_hirshfeld_moment_muB": 0.13, "guest_bader_charge_e": 1.74, "sheet_bonds_opened": ["Mo–O from 2.06 to 4.37 Å", "Mo–O from 2.06 to 4.37 Å"], "sheet_bonds_made": ["Mo–S from 4.10 to 2.42 Å", "Mo–S from 4.10 to 2.42 Å"], "largest_move_of_a_sheet_atom_A": 1.94, "cell_moment_muB": {"r²SCAN+rVV10": 1.0, "HSE06+rVV10": 1.0, "rev-vdW-DF2": 1.0, "RPBE": 1.0}, "highest_filled_and_lowest_empty_level_from_the_upper_vacuum_eV": {"r²SCAN+rVV10": [-5.69, -4.82], "HSE06+rVV10": [-6.1, -4.66]}, "energy_of_bending_the_sheet_alone_eV": 8.2}, "path": {"about": "From above to below, in r²SCAN+rVV10, without the finer mesh. Energies count from the landing from above, and the images' include the smearing's entropy.", "steps": [{"minimum_eV": 0.0, "height_A": 2.58, "nearest_neighbours_A": {"O": [1.96], "S": [2.59, 2.85, 2.91], "Mo": [2.95, 3.3]}}, {"hop": "climbed", "top_eV": 4.23, "images_height_A": [2.58, 2.37, 1.91, 0.9, 0.0, -0.9, -1.93, -2.39, -2.58], "images_eV": [0.0, 0.78, 2.74, 3.82, 4.23, 3.82, 2.71, 0.79, 0.0], "images_cell_moment_muB": [1.0, 1.0, 1.0, 1.0, 1.0, 1.0, 1.0, 1.0, 1.0]}, {"minimum_eV": 0.0, "height_A": -2.58, "nearest_neighbours_A": {"O": [1.96], "S": [2.59, 2.85, 2.91], "Mo": [2.95, 3.3]}}], "crosses_this_far_from_the_axis_A": 1.1}, "structures": {"about": "Cartesian positions in Å, from r²SCAN+rVV10, of the guest and of 24 of the sheet's atoms about its way.", "cell": [[14.276, 8.242, 0.0], [-14.276, 8.242, 0.0], [0.0, 0.0, 17.0]], "empty": ["Mo 3.14 -1.81 0.00", "Mo 1.46 0.84 0.00", "S 3.10 0.01 1.55", "S 3.10 0.01 -1.55", "Mo 4.72 0.92 0.00", "Mo -1.46 0.84 0.00", "O 0.00 0.00 1.17", "O 0.00 0.00 -1.17", "S -1.56 2.68 1.55", "S -1.56 2.68 -1.55", "Mo 0.00 3.63 0.00", "S 1.56 2.68 1.55", "S 1.56 2.68 -1.55", "Mo 3.16 3.63 0.00", "S 4.75 2.74 1.56", "S 4.75 2.74 -1.56", "Mo -3.14 -1.81 0.00", "S -1.54 -2.69 1.55", "S -1.54 -2.69 -1.55", "Mo 0.00 -1.69 0.00", "S 1.54 -2.69 1.55", "S 1.54 -2.69 -1.55", "S -3.10 0.01 1.55", "S -3.10 0.01 -1.55"], "landing_from_above": ["Y 1.02 0.07 2.67", "Mo 3.20 -1.81 0.00", "Mo 1.71 0.89 -0.08", "S 3.32 0.04 1.49", "S 3.23 -0.04 -1.63", "Mo 4.84 0.93 -0.09", "Mo -1.58 0.85 0.08", "O -0.58 -0.20 1.56", "O 0.04 0.03 -0.90", "S -1.61 2.69 1.60", "S -1.57 2.66 -1.50", "Mo -0.01 3.61 0.05", "S 1.61 2.62 1.57", "S 1.54 2.74 -1.58", "Mo 3.17 3.65 -0.02", "S 4.80 2.75 1.48", "S 4.76 2.77 -1.62", "Mo -3.19 -1.82 0.00", "S -1.64 -2.76 1.59", "S -1.54 -2.68 -1.52", "Mo -0.09 -1.71 0.12", "S 1.56 -2.61 1.67", "S 1.50 -2.66 -1.45", "S -3.26 0.01 1.55", "S -3.12 0.02 -1.55"], "deepest_minimum": ["Y -0.48 0.91 2.73", "Mo 3.17 -1.84 0.01", "Mo 1.50 0.79 0.16", "S 3.21 -0.03 1.61", "S 3.07 0.02 -1.49", "Mo 4.74 0.92 0.02", "Mo -1.58 1.02 -0.09", "O 0.41 -0.43 1.58", "O -0.04 0.01 -0.92", "S -1.70 2.84 1.49", "S -1.58 2.82 -1.62", "Mo -0.04 3.66 0.01", "S 1.42 2.63 1.78", "S 1.55 2.62 -1.44", "Mo 3.16 3.65 0.01", "S 4.75 2.75 1.57", "S 4.74 2.75 -1.54", "Mo -3.12 -1.81 0.05", "S -1.54 -2.74 1.61", "S -1.52 -2.68 -1.50", "Mo 0.05 -1.79 0.10", "S 1.62 -2.83 1.57", "S 1.54 -2.70 -1.53", "S -3.06 0.09 1.55", "S -3.13 -0.03 -1.58"], "top_of_the_path": ["Y 0.98 0.57 0.00", "Mo 3.18 -1.89 0.00", "Mo 3.14 1.81 0.00", "S 3.36 -0.04 1.56", "S 3.36 -0.04 -1.56", "Mo 5.22 0.65 0.00", "Mo -1.80 0.71 0.00", "O -0.49 -0.28 1.23", "O -0.49 -0.28 -1.22", "S -1.58 2.61 1.53", "S -1.58 2.61 -1.53", "Mo -0.05 3.70 0.00", "S 1.64 2.93 1.56", "S 1.64 2.93 -1.56", "Mo 3.17 4.20 0.00", "S 4.76 2.75 1.54", "S 4.76 2.75 -1.54", "Mo -3.30 -1.91 0.00", "S -1.75 -2.84 1.59", "S -1.75 -2.84 -1.59", "Mo -0.29 -1.92 0.00", "S 1.47 -2.67 1.53", "S 1.47 -2.67 -1.53", "S -3.33 -0.09 1.59", "S -3.33 -0.09 -1.59"]}, "run_times": ["relaxation with r²SCAN+rVV10 in our DFT code (3 atoms): 6 s on 8 vCPUs (AMD EPYC).", "starting structures, relaxed by the learned potential PET-MAD-S 1.6 (81 atoms): 46 s on 4 vCPUs (AMD EPYC).", "r²SCAN+rVV10 relaxations in our DFT code, with searches for lower electronic states, 9 runs (81 to 82 atoms): 117 to 5,726 s each on 16 vCPUs (AMD EPYC, Intel Xeon, Intel Xeon 6975P-C).", "a search for resting places and paths, by the learned potential PET-MAD-S 1.6 (82 atoms): 1,086 s on 8 vCPUs (Intel Xeon).", "r²SCAN+rVV10 climbing elastic band in our DFT code, with a search for lower electronic states at its top, 2 runs (82 atoms): 1,137 to 2,639 s each on 16 vCPUs (AMD EPYC, Intel Xeon).", "single points in our DFT code, with searches for lower electronic states, by r²SCAN+rVV10, rev-vdW-DF2, RPBE, 5 runs (1 to 82 atoms): 76 to 2,564 s each on 16 vCPUs (AMD EPYC, AMD EPYC 9755, Intel Xeon).", "HSE06+rVV10 single point in our DFT code, started from r²SCAN+rVV10's, with searches for lower electronic states, 3 runs (82 atoms): 44 to 62 s each on one H100.", "single points in our DFT code, with searches for lower electronic states, by r²SCAN+rVV10 (81 atoms): 290 s on 16 vCPUs (Intel Xeon).", "HSE06+rVV10 single point in our DFT code, started from r²SCAN+rVV10's, with searches for lower electronic states, 2 runs (1 to 81 atoms): 15 to 44 s each on one H200.", "r²SCAN+rVV10 relaxation of the solid metal in our DFT code (2 atoms): 49 s on 8 vCPUs (AMD EPYC)."]}